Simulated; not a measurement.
{"formula": "GeSeS", "space_group": "P2_1/c", "property": "point defect", "of": {"defect": "S on Se's site"}, "method": {"name": "DD-RSH-CAM supercell at one k-point, with the atoms held where r²SCAN+rVV10 left them after a search in PBEsol, and corrected for its size", "program": "VASP 6.6.1, with our DFT code for the band gap and the permittivities, and pydefect 0.10.1 for the correction", "known_error": "This sort of defect wasn't checked systematically, but donors' levels deeper than 0.1 eV were 0.4 eV from measured ones on average, and anion vacancies' 0.2 eV."}, "notes": ["Charges from +2 to −2 were calculated, in a supercell of 48 atoms whose images lie 11.5 Å apart. There, at one mean-value k-point, away from Γ, VASP relaxed 14 defect structures with PBEsol, and then, with r²SCAN+rVV10, the best at each charge that the defect held. A relaxation stops, often at its first step in the second functional, once it is predicted to gain under 4 meV more in the first or 8 meV in the second, and that gain is counted. One that runs out of steps may have up to 50 meV left. The size correction (after Kumagai and Oba) uses a static permittivity of 5.7 to 8.2 by axis.", "An electron that might trap itself beside it wasn't sought. Only the nearest neighbours are listed, so longer bonds may be left out.", "The remaining notes are on the crystal's structure and ground state.", "The gap in r²SCAN+rVV10 is typically 20 to 30% too narrow, by our tests."], "structure": {"cell": {"a": 6.207, "b": 8.434, "c": 5.989, "beta": 99.86}, "sites": [["Ge", "4e", 0.1269, 0.1388, 0.1275], ["Se", "4e", 0.2529, 0.6076, 0.5073], ["S", "4e", 0.2533, 0.1385, 0.4985]], "relaxed_in": "r²SCAN+rVV10", "starting_structure": "a calculated one, made by putting other elements into a structure from the Materials Project or the Crystallography Open Database and relaxing it with the learned potential PET-OMat"}, "values": {"host_band_gap_eV": 3.2, "stable_charges": [0], "transition_levels": []}, "ground_state": {"method": "r²SCAN+rVV10", "program": "our DFT code", "energy_above_hull_meV_per_atom": 7, "magnetic_order": "none"}, "notes_on_the_results": {"notes": ["VASP then ran DD-RSH-CAM on one of the defect's structures and on the perfect cell, with the atoms held. Those are the states that were stable in r²SCAN or might become so, and the hybrid hasn't tested any other charge. The valence-band top is the perfect cell's highest level, moved by r²SCAN's step from its k-point to the true top, and the gap of 3.2 eV is DD-RSH-CAM's by our DFT code. DD-RSH-CAM's share of exact exchange falls from 100% at short range to 18% at long range, which is the inverse of the crystal's electronic permittivity, and is half way between at 0.4 Å.", "The defect is neutral at every Fermi level, with no level found in the gap. No positive state was found to be stable in the gap. No negative state was found to be stable in the gap.", "Counting from the valence-band top, the study from r²SCAN+rVV10's energies, in HSE06's gap of 2.6 eV, has no level in the gap.", "At a charge of 0, it has 2 Ge at 2.24 Å, where Se had 2 Ge at 2.37 Å."]}, "run_times": {"this_property": ["Our DFT code, r²SCAN DFPT permittivity and Born charges with their ground state (12 atoms, 60 k-points, further k-points of its own for the field's response): 31 s on 16 vCPUs (AMD EPYC).", "Our DFT code, RPA@r²SCAN dielectric matrix at one q-point with its ground state (12 atoms, 2 k-points, 1,289 empty bands, 150 eV screening cutoff): 28 s on 16 vCPUs (AMD EPYC).", "Our DFT code, DD-RSH-CAM single point (12 atoms, 45 k-points): 2.5 min on 16 vCPUs (AMD EPYC).", "Our DFT code, DD-RSH-CAM's screened stand-in single point with band energies (12 atoms, 45 k-points, bands at 6 k-points): 4.2 min on 16 vCPUs (AMD EPYC).", "Our DFT code, r²SCAN single point, 2 runs (12 atoms): 9 s (36 k-points) and 17 s (126 k-points) on 4 vCPUs (AMD EPYC).", "Our DFT code, r²SCAN single point with band energies, 2 runs (12 atoms, 36 k-points): 8 s (bands at 56 k-points) and 12 s (bands at 95 k-points) on 16 vCPUs (AMD EPYC).", "Our DFT code, r²SCAN single point with band energies, 3 runs (12 atoms): from 13 s (36 k-points, bands at 30 k-points) to 17 s (60 k-points, bands at 4 k-points) on 4 vCPUs (AMD EPYC), summing to 46 s.", "Our DFT code, HSE06 single point with band energies (12 atoms, 45 k-points, bands at 6 k-points): 2.6 min on 16 vCPUs (AMD EPYC).", "Our DFT code, r²SCAN DFPT Γ-point phonons, permittivity and Born charges with their ground state (12 atoms, 60 k-points, further k-points of its own for the field's response): 53 s on 16 vCPUs (AMD EPYC).", "pydefect, finite-size charge corrections, 15 runs: 2 to 4 s each on 4 vCPUs (AMD EPYC), summing to 42 s.", "Its runs, timed or not, include those on the perfect crystal, and the semilocal search for the defect's structures."]}}